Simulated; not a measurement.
{"formula": "Y2ZrPd3Al3", "space_group": "Amm2", "property": "orbital make-up of the electronic states", "method": {"name": "r²SCAN, with Löwdin's projections of the states", "program": "our DFT code", "known_error": "In our tests on 61 crystals, our DFT code and VASP agreed within 0.05 eV on a centre and 1 point on a share nine times in ten, but another choice of orbitals often changes a share by 10 to 60% of itself, and typically moves a centre by 0.1 eV, or by 0.3 for an early metal's d and 0.7 for a metal's p."}, "notes": ["Our DFT code projects the states on free atoms' orbitals, made orthogonal by Löwdin's method, and our own script averages over energy, so counts and shares are approximate.", "A shell's centre is the mean energy of the middle 80% of its filled states, over all its element's atoms, and its marks are the means around their 10% and 90% points. Its count includes its share of the bonds, so a formally empty shell has one too.", "Energies are from the Fermi level, and states are counted down to −12 eV, or −17 for Y 4d, Zr 4d and Al 3p. A shell may have gaps between its marks, so its centre is a mean and needn't be a level. Weight in a distant band can pull a mark far out, and the centre too.", "Densities of states are of both spins, and are converged to about 5%, except beside narrow peaks and in dips. Those at the Fermi level are averaged over about 0.1 eV, so beside a steep edge they take in its tail.", "The rest of the states lies in shells that aren't named, such as most elements' outer s, or in no orbital, as between the atoms. Most metals' empty p shells aren't projected on, so their neighbours' counts and shares take in part of that weight.", "The d shell of Y is wide enough to take in part of the neighbours' states, so its weight in the filled states and at the Fermi level can be too high."], "values": {"filled_shells": {"Y 4d": {"electrons_per_atom": 2.1, "centre_eV": -2.31, "lower_mark_eV": -5.2, "upper_mark_eV": -0.3}, "Zr 4d": {"electrons_per_atom": 2.9, "centre_eV": -2.21, "lower_mark_eV": -4.9, "upper_mark_eV": -0.2}, "Pd 4d": {"electrons_per_atom": 9.2, "centre_eV": -3.83, "lower_mark_eV": -4.8, "upper_mark_eV": -2.7}, "Al 3p": {"electrons_per_atom": 2.3, "centre_eV": -2.54, "lower_mark_eV": -5.6, "upper_mark_eV": -0.3}}, "states_at_the_fermi_level_per_eV_per_atom": 0.63, "mean_states_per_eV_per_atom_in_ranges_from_the_fermi_level": {"−1.5 to 0 eV": 0.57, "−0.3 to 0 eV": 0.71, "0 to 0.3 eV": 0.52, "0 to 1.5 eV": 0.52}, "shares_at_the_fermi_level_percent": {"Al 3p": 32, "Y 4d": 29, "Zr 4d": 18, "Pd 4d": 9, "the rest": 11}, "states_at_the_fermi_level_per_eV_per_atom_of_its_element": {"Y 4d": 0.81, "Zr 4d": 1.04, "Pd 4d": 0.17, "Al 3p": 0.61}}, "structure": {"cell": {"a": 3.758, "b": 12.608, "c": 7.271}, "sites": [["Y", "4d", 0, 0.2067, 0], ["Zr", "2a", 0, 0, 0.3789], ["Pd", "2a", 0, 0, 0.7881], ["Pd", "4e", 0.5, 0.1596, 0.2971], ["Al", "2b", 0.5, 0, 0.0442], ["Al", "4e", 0.5, 0.1189, 0.6645]], "relaxed_in": "r²SCAN", "starting_structure": "a calculated one, made by putting other elements into a structure from the Materials Project or the Crystallography Open Database and relaxing it with the learned potential PET-OMat"}, "ground_state": {"method": "r²SCAN", "program": "our DFT code", "energy_above_hull_meV_per_atom": 26, "magnetic_order": "none"}, "notes_on_the_results": {"notes": ["Within 1.5 eV of the Fermi level the density of states, per eV and atom and averaged over about 0.1 eV, is highest (0.79) at +1.40 eV. Within 1.5 eV of the Fermi level it is lowest (0.28) at the lower end of that range."]}, "run_times": {"this_property": ["Our DFT code, r²SCAN single point with density of states (9 atoms, 360 k-points, 2,178-point k-mesh for the density of states): 41 s on 16 vCPUs (AMD EPYC)."]}}